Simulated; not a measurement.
{"formula": "C4H12CoO9", "space_group": "Cc", "property": "orbital make-up of the electronic states", "method": {"name": "r²SCAN+U+rVV10 (U = 2.3 eV on Co), with Löwdin's projections of the states", "program": "our DFT code", "known_error": "In our tests on eleven compounds of Cr to Ni, VASP's U, which acts on other orbitals than our DFT code's, gave the d states 1 to 9 points more of the valence edge, in one made the lowest empty state another band's, and moved the d states' centre up by up to 0.4 eV and the anion's p down by up to 0.6 in the five where those were compared, while another choice of orbitals often changes a share by 10 to 60% of itself."}, "notes": ["Our DFT code projects the states on free atoms' orbitals, made orthogonal by Löwdin's method, and our own script averages over energy, so counts and shares are approximate.", "A shell's centre is the mean energy of the middle 80% of its filled states, over all its element's atoms, and its marks are the means around their 10% and 90% points. Its count includes its share of the bonds, so a formally empty shell has one too.", "What a shell has below the lowest energy that is counted, as in the 2s bands of N, O and F, is left out, so its count can be short.", "Energies are from the valence-band top, and states are counted down to −12 eV. A shell may have gaps between its marks, so its centre is a mean and needn't be a level. Weight in a distant band can pull a mark far out, and the centre too.", "The U lowers the filled states of the shell that it acts on and raises the empty ones, so these figures depend on its size.", "The shares of the highest filled and the lowest empty state are means over any states that are degenerate with them. Those within 0.3 eV can differ, since a flatter band nearby can outweigh that state.", "The rest of the states lies in shells that aren't named, such as most elements' outer s, or in no orbital, as between the atoms. Most metals' empty p shells aren't projected on, so their neighbours' counts and shares take in part of that weight.", "The remaining notes are on the crystal's structure and ground state.", "In our tests on oxides, the gap in r²SCAN with a U missed measured ones by 0.5 eV on average, and was about as often too wide as too narrow.", "r²SCAN+U+rVV10 can choose the wrong magnetic order, or give one to a crystal that really has none.", "With a U, an order of the d orbitals can distort a crystal far more than it really does."], "caution": "The crystal's structure or ground state is in some doubt; see the notes after the results.", "values": {"filled_shells": {"Co 3d": {"electrons_per_atom": 7.2, "centre_eV": -2.08, "lower_mark_eV": -5.1, "upper_mark_eV": -0.1}, "H 1s": {"electrons_per_atom": 0.4, "centre_eV": -7.14, "lower_mark_eV": -8.7, "upper_mark_eV": -3.7}, "C 2p": {"electrons_per_atom": 2.4, "centre_eV": -5.28, "lower_mark_eV": -9.7, "upper_mark_eV": -1.3}, "O 2p": {"electrons_per_atom": 4.9, "centre_eV": -4.04, "lower_mark_eV": -8.1, "upper_mark_eV": -1.3}}, "shares_within_0.3_eV_of_the_valence_band_top_percent": {"Co 3d": 77, "O 2p": 20, "C 2p": 2, "the rest": 1}, "shares_within_0.3_eV_of_the_conduction_band_bottom_percent": {"C 2p": 68, "O 2p": 27, "Co 3d": 1, "H 1s": 1, "the rest": 3}, "shares_of_the_highest_filled_state_percent": {"Co 3d": 74, "O 2p": 25, "the rest": 1}, "shares_of_the_lowest_empty_state_percent": {"C 2p": 66, "O 2p": 25, "Co 3d": 3, "H 1s": 2, "the rest": 4}, "other_spins_edge_below_the_valence_band_top_eV": 0.27, "other_spins_edge_above_the_conduction_band_bottom_eV": 0.03, "top_and_bottom_have_opposite_spins": false}, "structure": {"cell": {"a": 5.165, "b": 12.842, "c": 13.126, "beta": 95.36}, "sites": [["Co", "4a", 0, 0.0291, 0], ["H", "4a", 0.0118, 0.3013, 0.7911], ["H", "4a", 0.0337, 0.428, 0.5919], ["H", "4a", 0.1085, 0.3526, 0.9616], ["H", "4a", 0.1641, 0.2096, 0.0667], ["H", "4a", 0.1694, 0.1365, 0.1643], ["H", "4a", 0.2238, 0.4838, 0.1469], ["H", "4a", 0.2755, 0.0187, 0.3535], ["H", "4a", 0.3295, 0.365, 0.3357], ["H", "4a", 0.3343, 0.2915, 0.4332], ["H", "4a", 0.3878, 0.1478, 0.5373], ["H", "4a", 0.4687, 0.0683, 0.9091], ["H", "4a", 0.4871, 0.1975, 0.7092], ["C", "4a", 0.0971, 0.1308, 0.6773], ["C", "4a", 0.2135, 0.2902, 0.7768], ["C", "4a", 0.2855, 0.2086, 0.7237], ["C", "4a", 0.4012, 0.3686, 0.8226], ["O", "4a", 0.1174, 0.1184, 0.2877], ["O", "4a", 0.1708, 0.0823, 0.6002], ["O", "4a", 0.2069, 0.459, 0.5967], ["O", "4a", 0.2195, 0.1402, 0.0932], ["O", "4a", 0.281, 0.3613, 0.407], ["O", "4a", 0.2954, 0.0375, 0.9047], ["O", "4a", 0.3257, 0.4187, 0.8984], ["O", "4a", 0.3819, 0.3832, 0.2126], ["O", "4a", 0.499, 0.1936, 0.4996]], "relaxed_in": "r²SCAN+U+rVV10 (U = 2.3 eV on Co)", "starting_structure": "a measured one from the Crystallography Open Database"}, "ground_state": {"method": "r²SCAN+U+rVV10", "program": "our DFT code", "energy_above_hull_meV_per_atom": 81, "magnetic_order": "ferromagnetic", "kind_of_order_is_decided_in_this_method": false}, "notes_on_the_results": {"notes": ["The remaining notes are on the crystal's structure and ground state.", "Its volume ends 7% smaller than in the measured structure from which it began. The calculation leaves out thermal and zero-point expansion.", "The crystal's structure is within 0.1 Å of space group C2/c.", "The crystal's relaxation began in space group C2/c with 52 atoms in the primitive cell, and didn't keep that symmetry.", "The magnetic order is undecided, since the lowest states are too close to rank with confidence.", "The electrons with a U may settle in several states, and this is the lowest that a search found in this cell."]}, "run_times": {"this_property": ["Our DFT code, r²SCAN+U+rVV10 single point with density of states (52 atoms, 108 k-points, 720-point k-mesh for the density of states, spin-polarised): 13 min on 16 vCPUs (AMD EPYC)."]}}